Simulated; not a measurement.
{"formula": "CoNi5Pt2", "space_group": "I4/mmm", "property": "optical response and colour of a metal", "method": {"name": "r²SCAN", "program": "dft", "known_error": "In our tests on 21 metals, its reflectance near 633 nm missed the measured one by 4 percentage points in the median, but by 19 to 28 in copper, TiN and AuAl₂, and in an earlier test by 38 in VN."}, "notes": ["The spectrum is that of independent particles, without local fields or spin–orbit coupling. The free electrons' damping isn't calculated, but taken as 0.1 eV. The transitions between bands are smeared by 0.1 eV, and their lifetimes, which would smooth peaks and dips, are left out.", "A reflectance is a flat surface's at normal incidence, and the colour is that of its mirror reflection in daylight. They and ε are means over polarisations. The film is free-standing and has that mean ε, and the sunlight is AM1.5G. The sphere is far smaller than the wavelength, and a value for a range is a mean over photon energy.", "These are the figures of the magnetic order that is given, and can change much with that order. The plasma energy and colour can be far off if the moments are false.", "The lowest plasmon is taken as the first energy at which ε₁ rises through zero with an ε₂ under 2, or under 5 if that zero is sharp.", "The remaining notes are on the crystal's structure and ground state.", "r²SCAN puts the magnetic metals Cr, Fe and Co too low in energy beside many of their compounds, so one that has been made can seem unstable, most of all where that element is among its competing phases.", "r²SCAN can give a metal moments that are too large, or that the real one lacks, and can choose the wrong order."], "values": {"unscreened_plasma_energy_of_free_electrons_eV": 6.32, "least_unscreened_plasma_energy_over_polarisations_eV": 5.72, "polarisation_of_plasmon_and_onset": "across c", "lowest_plasmon_eV": null, "interband_onset_eV": null, "reflectance_percent": {"450 nm": 64, "550 nm": 69, "633 nm": 73, "650 nm": 73}, "permittivity_at_633_nm": {"ε1": -17, "ε2": 21}, "interband_ε2": {"0.5 eV": 85, "0.75 eV": 43, "1 eV": 38, "1.25 eV": 39, "1.5 eV": 34, "2 eV": 20, "3 eV": 12, "5 eV": 5.5}, "plasmonic_quality_−ε1/ε2_at_633_nm": 0.82, "colour_CIELAB": {"L*": 87, "a*": 1, "b*": 4, "C*": 4}, "sunlight_absorbed_by_an_opaque_piece_percent": 26, "daylight_through_a_10_nm_film_percent": 21, "width_of_hyperbolic_range_eV": 0.0, "absorption_of_a_small_sphere_in_water_um2_per_um3": {"400 to 700 nm": 14, "700 to 1350 nm": 3.0}, "mean_interband_ε2_from_800_to_2500_nm": 43}, "structure": {"cell": {"a": 3.745, "c": 13.607}, "sites": [["Co", "2a", 0, 0, 0], ["Ni", "2b", 0, 0, 0.5], ["Ni", "8g", 0, 0.5, 0.1145], ["Pt", "4e", 0, 0, 0.2503]], "relaxed_in": "r²SCAN", "starting_structure": "a calculated one from the Alexandria database"}, "ground_state": {"method": "r²SCAN", "program": "dft", "energy_above_hull_meV_per_atom": 57, "magnetic_order": "ferromagnetic"}, "notes_on_the_results": {"notes": ["The free electrons' plasma energy is 6.32 eV (6.6 across c and 5.7 along c). The plasmon is given for light polarised across c, where the crystal conducts best. That polarisation's ε₁ first rises through zero at 8.34 eV, but with an ε₂ of 3.2 that is too damped to count as a plasmon. With such a loss a zero counts only if its width is under a fifth of its energy, and this one's width is 6.00 eV. That polarisation has no plasmon up to 24 eV.", "For light polarised across c, the ε₂ of the transitions between bands is already over 1 at 0.3 eV, the lowest energy that is looked at, so no onset is given.", "The absorption of a small sphere of it in water has no strong, clear peak between 0.5 and 5 eV, but rises to 92 μm² per μm³ by 5 eV. The sphere's plasmon needs ε₁ near −3.5 and a small ε₂."]}, "run_times": {"this_property": ["r²SCAN single point with independent-particle optics (8 atoms, 1,024 k-points, 512-point k-mesh for the optics, 148 bands, k·p interpolation between the k-points, spin-polarised): 3.2 min on 4 vCPUs (Intel Xeon)."]}}